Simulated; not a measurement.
{"formula": "Ti3Ni4Al2", "space_group": "P-3m1", "property": "Bader charges", "method": {"name": "r²SCAN, with Bader's analysis of the density", "program": "our DFT code", "known_error": "In our tests on over 100 crystals, our DFT code's and VASP's mean charges of an element differed by 0.01 e in the median, and by about 0.3 e at most, in perchlorates, where our DFT code's match a calculation with all the electrons."}, "notes": ["Sites are numbered by element in the order of the structure's list, and are given only where an element's atoms differ by 0.05 e or more.", "A Bader charge is not an oxidation state: in a salt it's usually smaller, and in an alloy it also counts how the atoms share the space.", "Our own script averages the atoms' charges, and gives any maximum of the density on a bond between two like atoms of a non-metal or metalloid to those atoms.", "Electrons between the atoms, as in an electride, count as an atom's unless the density has a maximum there."], "values": {"mean_charges_e": {"Ti": 1.23, "Ni": -1.55, "Al": 1.25}, "charges_of_unlike_sites_e": {"Ti1": 1.42, "Ti2": 1.14, "Ni1": -1.67, "Ni2": -1.43}, "mean_basin_volumes_Å3": {"Ti": 10.2, "Ni": 17.2, "Al": 8.6}}, "structure": {"cell": {"a": 4.132, "c": 7.881}, "sites": [["Ti", "1a", 0, 0, 0], ["Ti", "2d", "1/3", "2/3", 0.4202], ["Ni", "2c", 0, 0, 0.335], ["Ni", "2d", "1/3", "2/3", 0.093], ["Al", "2d", "1/3", "2/3", 0.7827]], "relaxed_in": "r²SCAN", "starting_structure": "a calculated one from the Alexandria database"}, "ground_state": {"method": "r²SCAN", "program": "our DFT code", "energy_above_hull_meV_per_atom": 26, "magnetic_order": "none"}, "run_times": {"this_property": ["Our DFT code, r²SCAN single point with Bader charges (9 atoms, 972 k-points): 40 s on 4 vCPUs (AMD EPYC)."]}}